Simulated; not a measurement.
{"material": "amorphous Si₁O₁.₂₂N₀.₅₂ on 4H-SiC", "family": "amorphous insulators on GaN and silicon carbide", "design": {"channel": "4H-SiC", "host": "Si", "guest": "Si", "share": 0.4, "nitrogen": 0.3}, "what": "one periodic stack of amorphous Si₁O₁.₂₂N₀.₅₂ and 4H-SiC(0001), with two interfaces", "formula": "C120H24N24O58Si161", "method": "Quenched from the melt with the learned potential PET-MAD, and partly relaxed in r²SCAN with the channel's inner planes held. The barriers use this stack's line-up, HSE06 edges for the channel, and dielectric-dependent PBE0 edges for the vibrating glass. The channel is two mirrored halves, whose backs are capped with hydrogen and face each other across a gap.", "check_against_measurements": {"summary": "Barriers for holes were compared with 18 photoemission values from three groups, mostly of simple oxides on GaN. A change of insulator within one group's values was 0.63 eV off, against 1.03 eV for predicting no change, but among the metal oxides alone it was hardly better than predicting no change. Barriers for electrons failed the same check (1.6 eV off, no better than no change), and oxynitrides, the interface's own dipole and the other properties are unchecked.", "properties": {"barrier for holes": {"bar": "missed, with an error in a change of 0.63 eV, where 0.5 was allowed and predicting no change gives 1.03", "least_change_taken_as_resolved": "0.65 eV"}}, "failed": {"barrier for electrons": "an error in a change of 1.63 eV, against a bar of 0.50 and 1.60 for predicting no change"}}, "known_limit": "Against 12 measured cases on GaN and SiC, ten of this method's conduction edges were within about 0.8 eV, as often high as low. MgO's was about 3 eV too low, and that of an oxide of Al and Ti 1.5 eV too high. So a change in the barrier for electrons between insulators was no better than predicting none.", "caveats": ["By our own rule, a cell is partly crystallised if its cations' strongest Bragg peak is over half a perfect crystal's. Glassy ones have 0.15 to 0.4 of it, and some lie between.", "The hybrid's gaps of these glasses can miss those of real films by about 2 eV either way. Silica's is 9.9 eV against a measured 8.9 (Afanas'ev and Stesmans, 2000), and MgO's barriers on GaN are 2.3 eV for holes and 0.1 for electrons, against a measured 1.2 and 2.8 (Supardan and colleagues, 2019)."], "against_photoemission": "This very pair wasn't compared. In the check's SiO₂ on 4H-SiC, the insulator's conduction edge over the channel's valence edge is 0.13 eV above one group's measured value, and the barrier for holes is 0.88 eV above one group's measured value. Nitrogen moves the valence edge, and this design may miss by another amount.", "quench_ps": 13.8, "partly_crystallised": false, "strongest_bragg_peak_of_the_cations": 0.303, "barriers_ev": {"electrons": 2.405, "holes": 1.034}, "r2scan_gap_at_one_k_point_ev": 2.254, "largest_force_left_ev_angstrom": 0.071, "structure_from_learned_potential": {"lattice_angstrom": [[9.228, 5.328, 0.0], [-9.228, 5.328, 0.0], [0.0, 0.0, 44.928]], "sites_fractional": [["Si", 0.0066, 0.5058, 0.6096], ["Si", 0.1746, 0.8366, 0.6098], ["Si", 0.005, 0.0055, 0.6097], ["Si", 0.1727, 0.3342, 0.6082], ["Si", 0.3347, 0.6622, 0.6106], ["Si", 0.3407, 0.1699, 0.6121], ["Si", 0.504, 0.504, 0.6072], ["Si", 0.67, 0.8402, 0.6098], ["Si", 0.5022, 0.003, 0.6076], ["Si", 0.6686, 0.3365, 0.6076], ["Si", 0.8287, 0.6645, 0.6117], ["Si", 0.835, 0.1772, 0.6126], ["C", 0.1723, 0.6691, 0.5959], ["C", 0.3355, 0.0026, 0.5951], ["C", 0.1723, 0.1674, 0.596], ["C", 0.3361, 0.5015, 0.5942], ["C", 0.5001, 0.8328, 0.5968], ["C", 0.503, 0.3366, 0.5948], ["C", 0.6713, 0.6736, 0.5957], ["C", 0.8367, 0.0084, 0.5975], ["C", 0.6712, 0.1702, 0.595], ["C", 0.8373, 0.504, 0.5966], ["C", 0.0003, 0.8323, 0.5984], ["C", 0.0029, 0.3359, 0.5971], ["Si", 0.1681, 0.667, 0.5539], ["Si", 0.3333, 0.0007, 0.5537], ["Si", 0.1683, 0.1667, 0.554], ["Si", 0.3336, 0.5003, 0.5531], ["Si", 0.4993, 0.8325, 0.554], ["Si", 0.4997, 0.333, 0.5535], ["Si", 0.6679, 0.6682, 0.5537], ["Si", 0.8338, 0.0023, 0.5544], ["Si", 0.6679, 0.1673, 0.5534], ["Si", 0.834, 0.5012, 0.554], ["Si", 0.9997, 0.8327, 0.5547], ["Si", 0.9998, 0.3332, 0.5542], ["C", 0.1667, 0.5, 0.54], ["C", 0.3333, 0.8333, 0.54], ["C", 0.1667, 1.0, 0.54], ["C", 0.3333, 0.3333, 0.54], ["C", 0.5, 0.6667, 0.54], ["C", 0.5, 0.1667, 0.54], ["C", 0.6667, 0.5, 0.54], ["C", 0.8333, 0.8333, 0.54], ["C", 0.6667, 1.0, 0.54], ["C", 0.8333, 0.3333, 0.54], ["C", 0.0, 0.6667, 0.54], ["C", 0.0, 0.1667, 0.54], ["Si", 0.1667, 0.5, 0.4979], ["Si", 0.3333, 0.8333, 0.4979], ["Si", 0.1667, 1.0, 0.4979], ["Si", 0.3333, 0.3333, 0.4979], ["Si", 0.5, 0.6667, 0.4979], ["Si", 0.5, 0.1667, 0.4979], ["Si", 0.6667, 0.5, 0.4979], ["Si", 0.8333, 0.8333, 0.4979], ["Si", 0.6667, 1.0, 0.4979], ["Si", 0.8333, 0.3333, 0.4979], ["Si", 0.0, 0.6667, 0.4979], ["Si", 0.0, 0.1667, 0.4979], ["C", 0.1667, 0.6667, 0.4838], ["C", 0.3333, 0.0, 0.4838], ["C", 0.1667, 0.1667, 0.4838], ["C", 0.3333, 0.5, 0.4838], ["C", 0.5, 0.8333, 0.4838], ["C", 0.5, 0.3333, 0.4838], ["C", 0.6667, 0.6667, 0.4838], ["C", 0.8333, 0.0, 0.4838], ["C", 0.6667, 0.1667, 0.4838], ["C", 0.8333, 0.5, 0.4838], ["C", 0.0, 0.8333, 0.4838], ["C", 0.0, 0.3333, 0.4838], ["Si", 0.1667, 0.6667, 0.4418], ["Si", 0.3333, 0.0, 0.4418], ["Si", 0.1667, 0.1667, 0.4418], ["Si", 0.3333, 0.5, 0.4418], ["Si", 0.5, 0.8333, 0.4418], ["Si", 0.5, 0.3333, 0.4418], ["Si", 0.6667, 0.6667, 0.4418], ["Si", 0.8333, 0.0, 0.4418], ["Si", 0.6667, 0.1667, 0.4418], ["Si", 0.8333, 0.5, 0.4418], ["Si", 0.0, 0.8333, 0.4418], ["Si", 0.0, 0.3333, 0.4418], ["C", 1.0, 0.5, 0.4279], ["C", 0.1667, 0.8333, 0.4279], ["C", 0.0, 0.0, 0.4279], ["C", 0.1667, 0.3333, 0.4279], ["C", 0.3333, 0.6667, 0.4279], ["C", 0.3333, 0.1667, 0.4279], ["C", 0.5, 0.5, 0.4279], ["C", 0.6667, 0.8333, 0.4279], ["C", 0.5, 1.0, 0.4279], ["C", 0.6667, 0.3333, 0.4279], ["C", 0.8333, 0.6667, 0.4279], ["C", 0.8333, 0.1667, 0.4279], ["Si", 1.0, 0.5, 0.3858], ["Si", 0.1667, 0.8333, 0.3858], ["Si", 0.0, 0.0, 0.3858], ["Si", 0.1667, 0.3333, 0.3858], ["Si", 0.3333, 0.6667, 0.3858], ["Si", 0.3333, 0.1667, 0.3858], ["Si", 0.5, 0.5, 0.3858], ["Si", 0.6667, 0.8333, 0.3858], ["Si", 0.5, 1.0, 0.3858], ["Si", 0.6667, 0.3333, 0.3858], ["Si", 0.8333, 0.6667, 0.3858], ["Si", 0.8333, 0.1667, 0.3858], ["C", 0.1667, 0.6667, 0.3717], ["C", 0.3333, 0.0, 0.3717], ["C", 0.1667, 0.1667, 0.3717], ["C", 0.3333, 0.5, 0.3717], ["C", 0.5, 0.8333, 0.3717], ["C", 0.5, 0.3333, 0.3717], ["C", 0.6667, 0.6667, 0.3717], ["C", 0.8333, 0.0, 0.3717], ["C", 0.6667, 0.1667, 0.3717], ["C", 0.8333, 0.5, 0.3717], ["C", 0.0, 0.8333, 0.3717], ["C", 0.0, 0.3333, 0.3717], ["H", 0.1667, 0.6667, 0.3479], ["H", 0.3333, 0.0, 0.3479], ["H", 0.1667, 0.1667, 0.3479], ["H", 0.3333, 0.5, 0.3479], ["H", 0.5, 0.8333, 0.3479], ["H", 0.5, 0.3333, 0.3479], ["H", 0.6667, 0.6667, 0.3479], ["H", 0.8333, 0.0, 0.3479], ["H", 0.6667, 0.1667, 0.3479], ["H", 0.8333, 0.5, 0.3479], ["H", 0.0, 0.8333, 0.3479], ["H", 0.0, 0.3333, 0.3479], ["Si", 0.9966, 0.4998, 0.0034], ["Si", 0.1644, 0.8319, 0.0012], ["Si", 0.0048, 0.0071, 0.9991], ["Si", 0.1636, 0.3282, 0.9994], ["Si", 0.3256, 0.6634, 0.0013], ["Si", 0.3327, 0.168, 0.0006], ["Si", 0.4947, 0.5118, 0.9991], ["Si", 0.6715, 0.8446, 0.9967], ["Si", 0.4939, 0.0015, 0.9965], ["Si", 0.6649, 0.3362, 0.0024], ["Si", 0.8246, 0.6678, 0.0002], ["Si", 0.831, 0.1754, 0.9995], ["C", 0.1644, 0.6673, 0.0159], ["C", 0.3317, 0.0002, 0.0136], ["C", 0.1674, 0.1675, 0.0149], ["C", 0.326, 0.4983, 0.0143], ["C", 0.4978, 0.8351, 0.0106], ["C", 0.4979, 0.3406, 0.0127], ["C", 0.663, 0.6745, 0.0139], ["C", 0.8349, 0.0073, 0.0121], ["C", 0.6597, 0.1646, 0.014], ["C", 0.8306, 0.504, 0.0155], ["C", 0.9969, 0.8348, 0.0126], ["C", 0.9991, 0.3332, 0.0147], ["Si", 0.1666, 0.6666, 0.0571], ["Si", 0.3337, 0.0001, 0.0559], ["Si", 0.1666, 0.1668, 0.0564], ["Si", 0.3319, 0.4994, 0.0562], ["Si", 0.5003, 0.8341, 0.055], ["Si", 0.4995, 0.3352, 0.0557], ["Si", 0.6658, 0.6685, 0.0558], ["Si", 0.8335, 0.0011, 0.0552], ["Si", 0.6648, 0.1653, 0.0559], ["Si", 0.8328, 0.501, 0.0568], ["Si", 0.9993, 0.8338, 0.0556], ["Si", 0.9999, 0.3326, 0.0564], ["C", 0.1667, 0.5, 0.0699], ["C", 0.3333, 0.8333, 0.0699], ["C", 0.1667, 1.0, 0.0699], ["C", 0.3333, 0.3333, 0.0699], ["C", 0.5, 0.6667, 0.0699], ["C", 0.5, 0.1667, 0.0699], ["C", 0.6667, 0.5, 0.0699], ["C", 0.8333, 0.8333, 0.0699], ["C", 0.6667, 1.0, 0.0699], ["C", 0.8333, 0.3333, 0.0699], ["C", 0.0, 0.6667, 0.0699], ["C", 0.0, 0.1667, 0.0699], ["Si", 0.1667, 0.5, 0.1121], ["Si", 0.3333, 0.8333, 0.1121], ["Si", 0.1667, 1.0, 0.1121], ["Si", 0.3333, 0.3333, 0.1121], ["Si", 0.5, 0.6667, 0.1121], ["Si", 0.5, 0.1667, 0.1121], ["Si", 0.6667, 0.5, 0.1121], ["Si", 0.8333, 0.8333, 0.1121], ["Si", 0.6667, 1.0, 0.1121], ["Si", 0.8333, 0.3333, 0.1121], ["Si", 0.0, 0.6667, 0.1121], ["Si", 0.0, 0.1667, 0.1121], ["C", 0.1667, 0.6667, 0.1261], ["C", 0.3333, 0.0, 0.1261], ["C", 0.1667, 0.1667, 0.1261], ["C", 0.3333, 0.5, 0.1261], ["C", 0.5, 0.8333, 0.1261], ["C", 0.5, 0.3333, 0.1261], ["C", 0.6667, 0.6667, 0.1261], ["C", 0.8333, 0.0, 0.1261], ["C", 0.6667, 0.1667, 0.1261], ["C", 0.8333, 0.5, 0.1261], ["C", 0.0, 0.8333, 0.1261], ["C", 0.0, 0.3333, 0.1261], ["Si", 0.1667, 0.6667, 0.1681], ["Si", 0.3333, 0.0, 0.1681], ["Si", 0.1667, 0.1667, 0.1681], ["Si", 0.3333, 0.5, 0.1681], ["Si", 0.5, 0.8333, 0.1681], ["Si", 0.5, 0.3333, 0.1681], ["Si", 0.6667, 0.6667, 0.1681], ["Si", 0.8333, 0.0, 0.1681], ["Si", 0.6667, 0.1667, 0.1681], ["Si", 0.8333, 0.5, 0.1681], ["Si", 0.0, 0.8333, 0.1681], ["Si", 0.0, 0.3333, 0.1681], ["C", 1.0, 0.5, 0.182], ["C", 0.1667, 0.8333, 0.182], ["C", 0.0, 0.0, 0.182], ["C", 0.1667, 0.3333, 0.182], ["C", 0.3333, 0.6667, 0.182], ["C", 0.3333, 0.1667, 0.182], ["C", 0.5, 0.5, 0.182], ["C", 0.6667, 0.8333, 0.182], ["C", 0.5, 1.0, 0.182], ["C", 0.6667, 0.3333, 0.182], ["C", 0.8333, 0.6667, 0.182], ["C", 0.8333, 0.1667, 0.182], ["Si", 1.0, 0.5, 0.2242], ["Si", 0.1667, 0.8333, 0.2242], ["Si", 0.0, 0.0, 0.2242], ["Si", 0.1667, 0.3333, 0.2242], ["Si", 0.3333, 0.6667, 0.2242], ["Si", 0.3333, 0.1667, 0.2242], ["Si", 0.5, 0.5, 0.2242], ["Si", 0.6667, 0.8333, 0.2242], ["Si", 0.5, 1.0, 0.2242], ["Si", 0.6667, 0.3333, 0.2242], ["Si", 0.8333, 0.6667, 0.2242], ["Si", 0.8333, 0.1667, 0.2242], ["C", 0.1667, 0.6667, 0.2382], ["C", 0.3333, 0.0, 0.2382], ["C", 0.1667, 0.1667, 0.2382], ["C", 0.3333, 0.5, 0.2382], ["C", 0.5, 0.8333, 0.2382], ["C", 0.5, 0.3333, 0.2382], ["C", 0.6667, 0.6667, 0.2382], ["C", 0.8333, 0.0, 0.2382], ["C", 0.6667, 0.1667, 0.2382], ["C", 0.8333, 0.5, 0.2382], ["C", 0.0, 0.8333, 0.2382], ["C", 0.0, 0.3333, 0.2382], ["H", 0.1667, 0.6667, 0.262], ["H", 0.3333, 0.0, 0.262], ["H", 0.1667, 0.1667, 0.262], ["H", 0.3333, 0.5, 0.262], ["H", 0.5, 0.8333, 0.262], ["H", 0.5, 0.3333, 0.262], ["H", 0.6667, 0.6667, 0.262], ["H", 0.8333, 0.0, 0.262], ["H", 0.6667, 0.1667, 0.262], ["H", 0.8333, 0.5, 0.262], ["H", 0.0, 0.8333, 0.262], ["H", 0.0, 0.3333, 0.262], ["O", 0.6193, 0.1671, 0.6886], ["O", 0.691, 0.3551, 0.7489], ["O", 0.4365, 0.4757, 0.7461], ["Si", 0.3366, 0.4836, 0.6593], ["N", 0.2144, 0.1631, 0.9121], ["N", 0.8149, 0.4497, 0.918], ["Si", 0.6412, 0.5665, 0.6686], ["Si", 0.6546, 0.4526, 0.9104], ["N", 0.867, 0.4262, 0.6957], ["Si", 0.5185, 0.1723, 0.6564], ["Si", 0.7977, 0.7643, 0.7195], ["N", 0.6988, 0.8621, 0.9563], ["Si", 0.4818, 0.9914, 0.922], ["Si", 0.1848, 0.4047, 0.8134], ["N", 0.1815, 0.3227, 0.9608], ["O", 0.8146, 0.015, 0.7887], ["O", 0.1002, 0.9558, 0.8674], ["Si", 0.6599, 0.6802, 0.947], ["Si", 0.2863, 0.424, 0.7655], ["Si", 0.929, 0.8268, 0.868], ["N", 0.3673, 0.1709, 0.6492], ["O", 0.3939, 0.4101, 0.8783], ["O", 0.1584, 0.7762, 0.7737], ["Si", 0.3687, 0.1886, 0.93], ["O", 0.1739, 0.013, 0.7494], ["Si", 0.1118, 0.6038, 0.7804], ["O", 0.2812, 0.632, 0.9634], ["N", 0.463, 0.2151, 0.7866], ["O", 0.616, 0.928, 0.7011], ["O", 0.1674, 0.8031, 0.9653], ["O", 0.1269, 0.6828, 0.6943], ["Si", 0.2568, 0.0874, 0.8799], ["O", 0.1462, 0.333, 0.7433], ["Si", 0.0681, 0.2826, 0.7114], ["O", 0.1936, 0.0176, 0.8059], ["O", 0.6725, 0.8568, 0.6464], ["O", 0.5122, 0.3457, 0.9293], ["O", 0.6387, 0.6923, 0.6927], ["O", 0.8417, 0.1198, 0.842], ["O", 0.1974, 0.3457, 0.6442], ["O", 0.8193, 0.8951, 0.8708], ["O", 0.5172, 0.0261, 0.6435], ["O", 0.3546, 0.4492, 0.6935], ["O", 0.6869, 0.3406, 0.9668], ["O", 0.448, 0.6636, 0.8711], ["Si", 0.3077, 0.4912, 0.945], ["Si", 0.5267, 0.0088, 0.7087], ["Si", 0.3143, 0.5032, 0.8789], ["N", 0.122, 0.165, 0.7011], ["O", 0.406, 0.8318, 0.9078], ["N", 0.8254, 0.1957, 0.9612], ["Si", 0.7318, 0.9728, 0.8586], ["O", 0.0159, 0.5167, 0.6456], ["Si", 0.2072, 0.8469, 0.6812], ["O", 0.3339, 0.1528, 0.9648], ["N", 0.4005, 0.2257, 0.7233], ["O", 0.5969, 0.448, 0.6954], ["O", 0.011, 0.0188, 0.6456], ["O", 0.7893, 0.6626, 0.9644], ["O", 0.8871, 0.1963, 0.7074], ["O", 0.5276, 0.0698, 0.7413], ["Si", 0.7235, 0.61, 0.819], ["Si", 0.1308, 0.5901, 0.8478], ["O", 0.9884, 0.5367, 0.8683], ["O", 0.9308, 0.1012, 0.9206], ["Si", 0.6987, 0.8656, 0.6814], ["O", 0.0318, 0.0315, 0.9632], ["N", 0.3572, 0.1958, 0.848], ["O", 0.4809, 0.9961, 0.9594], ["O", 0.33, 0.6297, 0.6476], ["Si", 0.4889, 0.3719, 0.8569], ["O", 0.8331, 0.2028, 0.6503], ["Si", 0.5046, 0.2074, 0.7527], ["O", 0.5647, 0.4947, 0.8315], ["Si", 0.0312, 0.0096, 0.6806], ["N", 0.1462, 0.9537, 0.693], ["N", 0.9925, 0.4995, 0.9652], ["O", 0.7378, 0.8192, 0.7467], ["Si", 0.038, 0.5224, 0.681], ["N", 0.8521, 0.6512, 0.7244], ["O", 0.1909, 0.8306, 0.6456], ["Si", 0.326, 0.1888, 0.8083], ["N", 0.4853, 0.5576, 0.9618], ["O", 0.95, 0.8535, 0.7811], ["O", 0.7684, 0.5066, 0.8007], ["O", 0.3703, 0.9191, 0.6946], ["N", 0.1949, 0.4686, 0.8485], ["Si", 0.7946, 0.3952, 0.7815], ["N", 0.2355, 0.538, 0.7836], ["Si", 0.7763, 0.0444, 0.9388], ["Si", 0.8327, 0.3658, 0.9496], ["O", 0.1092, 0.6621, 0.9167], ["O", 0.7665, 0.2444, 0.7963], ["O", 0.6585, 0.0516, 0.9163], ["O", 0.6931, 0.7263, 0.8013], ["O", 0.6605, 0.3232, 0.6443], ["O", 0.1137, 0.429, 0.691], ["O", 0.6283, 0.3969, 0.8763], ["Si", 0.8019, 0.86, 0.7802], ["N", 0.2466, 0.4914, 0.9122], ["O", 0.9224, 0.722, 0.8948], ["O", 0.0196, 0.2872, 0.8042], ["O", 0.791, 0.6391, 0.6488], ["N", 0.5007, 0.516, 0.6451], ["N", 0.3895, 0.0733, 0.9064], ["Si", 0.0903, 0.1609, 0.9373], ["N", 0.8634, 0.9075, 0.6946], ["O", 0.0625, 0.5853, 0.8153], ["N", 0.5682, 0.936, 0.8565], ["O", 0.8619, 0.7144, 0.8402], ["N", 0.2808, 0.3282, 0.7983], ["N", 0.9504, 0.4936, 0.7602], ["Si", 0.8562, 0.164, 0.8071], ["Si", 0.1215, 0.9084, 0.7782], ["Si", 0.2218, 0.096, 0.7181], ["O", 0.2637, 0.7501, 0.8568], ["Si", 0.1371, 0.6502, 0.9508], ["O", 0.662, 0.6116, 0.9148], ["Si", 0.4233, 0.8002, 0.8723], ["Si", 0.8492, 0.4985, 0.7294], ["Si", 0.8067, 0.2513, 0.6839], ["Si", 0.9568, 0.5906, 0.8991], ["Si", 0.4472, 0.4013, 0.7147]]}, "structure_after_r2scan": {"lattice_angstrom": [[9.228, 5.328, 0.0], [-9.228, 5.328, 0.0], [0.0, 0.0, 44.928]], "sites_fractional": [["Si", 0.0057, 0.5026, 0.6097], ["Si", 0.1737, 0.8332, 0.6099], ["Si", 0.0048, 0.0029, 0.6099], ["Si", 0.1718, 0.3313, 0.6082], ["Si", 0.3337, 0.6592, 0.6108], ["Si", 0.341, 0.167, 0.6124], ["Si", 0.5033, 0.5013, 0.6074], ["Si", 0.6696, 0.8372, 0.61], ["Si", 0.5017, 1.0, 0.6077], ["Si", 0.6687, 0.3336, 0.6078], ["Si", 0.8277, 0.6614, 0.6116], ["Si", 0.8344, 0.1734, 0.6124], ["C", 0.1711, 0.6662, 0.596], ["C", 0.3346, 0.9993, 0.5951], ["C", 0.1716, 0.1649, 0.5961], ["C", 0.3354, 0.4989, 0.5942], ["C", 0.4998, 0.8301, 0.5969], ["C", 0.5032, 0.3347, 0.5949], ["C", 0.6706, 0.6711, 0.5957], ["C", 0.8364, 0.0051, 0.5976], ["C", 0.6705, 0.1675, 0.5949], ["C", 0.8369, 0.5013, 0.5966], ["C", 0.0, 0.8302, 0.5985], ["C", 0.0025, 0.3335, 0.597], ["Si", 0.1681, 0.6667, 0.554], ["Si", 0.3331, 0.0002, 0.5538], ["Si", 0.1684, 0.1663, 0.5542], ["Si", 0.3335, 0.5, 0.5532], ["Si", 0.4991, 0.832, 0.5542], ["Si", 0.4996, 0.3328, 0.5536], ["Si", 0.6679, 0.6679, 0.5538], ["Si", 0.8338, 0.0018, 0.5546], ["Si", 0.6679, 0.1669, 0.5535], ["Si", 0.8339, 0.5007, 0.5541], ["Si", 0.9996, 0.8323, 0.5549], ["Si", 0.9997, 0.3328, 0.5543], ["C", 0.1667, 0.5, 0.54], ["C", 0.3333, 0.8333, 0.54], ["C", 0.1667, 1.0, 0.54], ["C", 0.3333, 0.3333, 0.54], ["C", 0.5, 0.6667, 0.54], ["C", 0.5, 0.1667, 0.54], ["C", 0.6667, 0.5, 0.54], ["C", 0.8333, 0.8333, 0.54], ["C", 0.6667, 1.0, 0.54], ["C", 0.8333, 0.3333, 0.54], ["C", 0.0, 0.6667, 0.54], ["C", 0.0, 0.1667, 0.54], ["Si", 0.1667, 0.5, 0.4979], ["Si", 0.3333, 0.8333, 0.4979], ["Si", 0.1667, 1.0, 0.4979], ["Si", 0.3333, 0.3333, 0.4979], ["Si", 0.5, 0.6667, 0.4979], ["Si", 0.5, 0.1667, 0.4979], ["Si", 0.6667, 0.5, 0.4979], ["Si", 0.8333, 0.8333, 0.4979], ["Si", 0.6667, 1.0, 0.4979], ["Si", 0.8333, 0.3333, 0.4979], ["Si", 0.0, 0.6667, 0.4979], ["Si", 0.0, 0.1667, 0.4979], ["C", 0.1667, 0.6667, 0.4838], ["C", 0.3333, 0.0, 0.4838], ["C", 0.1667, 0.1667, 0.4838], ["C", 0.3333, 0.5, 0.4838], ["C", 0.5, 0.8333, 0.4838], ["C", 0.5, 0.3333, 0.4838], ["C", 0.6667, 0.6667, 0.4838], ["C", 0.8333, 0.0, 0.4838], ["C", 0.6667, 0.1667, 0.4838], ["C", 0.8333, 0.5, 0.4838], ["C", 0.0, 0.8333, 0.4838], ["C", 0.0, 0.3333, 0.4838], ["Si", 0.1667, 0.6667, 0.4418], ["Si", 0.3333, 0.0, 0.4418], ["Si", 0.1667, 0.1667, 0.4418], ["Si", 0.3333, 0.5, 0.4418], ["Si", 0.5, 0.8333, 0.4418], ["Si", 0.5, 0.3333, 0.4418], ["Si", 0.6667, 0.6667, 0.4418], ["Si", 0.8333, 0.0, 0.4418], ["Si", 0.6667, 0.1667, 0.4418], ["Si", 0.8333, 0.5, 0.4418], ["Si", 0.0, 0.8333, 0.4418], ["Si", 0.0, 0.3333, 0.4418], ["C", 1.0, 0.5, 0.4279], ["C", 0.1667, 0.8333, 0.4279], ["C", 0.0, 0.0, 0.4279], ["C", 0.1667, 0.3333, 0.4279], ["C", 0.3333, 0.6667, 0.4279], ["C", 0.3333, 0.1667, 0.4279], ["C", 0.5, 0.5, 0.4279], ["C", 0.6667, 0.8333, 0.4279], ["C", 0.5, 1.0, 0.4279], ["C", 0.6667, 0.3333, 0.4279], ["C", 0.8333, 0.6667, 0.4279], ["C", 0.8333, 0.1667, 0.4279], ["Si", 1.0, 0.5, 0.3858], ["Si", 0.1667, 0.8333, 0.3858], ["Si", 0.0, 0.0, 0.3858], ["Si", 0.1667, 0.3333, 0.3858], ["Si", 0.3333, 0.6667, 0.3858], ["Si", 0.3333, 0.1667, 0.3858], ["Si", 0.5, 0.5, 0.3858], ["Si", 0.6667, 0.8333, 0.3858], ["Si", 0.5, 1.0, 0.3858], ["Si", 0.6667, 0.3333, 0.3858], ["Si", 0.8333, 0.6667, 0.3858], ["Si", 0.8333, 0.1667, 0.3858], ["C", 0.1667, 0.6667, 0.3717], ["C", 0.3333, 0.0, 0.3717], ["C", 0.1667, 0.1667, 0.3717], ["C", 0.3333, 0.5, 0.3717], ["C", 0.5, 0.8333, 0.3717], ["C", 0.5, 0.3333, 0.3717], ["C", 0.6667, 0.6667, 0.3717], ["C", 0.8333, 0.0, 0.3717], ["C", 0.6667, 0.1667, 0.3717], ["C", 0.8333, 0.5, 0.3717], ["C", 0.0, 0.8333, 0.3717], ["C", 0.0, 0.3333, 0.3717], ["H", 0.1667, 0.6667, 0.3479], ["H", 0.3333, 0.0, 0.3479], ["H", 0.1667, 0.1667, 0.3479], ["H", 0.3333, 0.5, 0.3479], ["H", 0.5, 0.8333, 0.3479], ["H", 0.5, 0.3333, 0.3479], ["H", 0.6667, 0.6667, 0.3479], ["H", 0.8333, 0.0, 0.3479], ["H", 0.6667, 0.1667, 0.3479], ["H", 0.8333, 0.5, 0.3479], ["H", 0.0, 0.8333, 0.3479], ["H", 0.0, 0.3333, 0.3479], ["Si", 0.9958, 0.4977, 0.0034], ["Si", 0.1638, 0.8296, 0.0009], ["Si", 0.0045, 0.0046, 0.9992], ["Si", 0.1631, 0.3259, 0.9995], ["Si", 0.3255, 0.6614, 0.0013], ["Si", 0.332, 0.1651, 0.0006], ["Si", 0.4945, 0.5086, 0.9992], ["Si", 0.6706, 0.8413, 0.9967], ["Si", 0.4933, 0.9991, 0.9966], ["Si", 0.6648, 0.3342, 0.0024], ["Si", 0.8241, 0.6655, 0.0004], ["Si", 0.8302, 0.1725, 0.9997], ["C", 0.1641, 0.6654, 0.0159], ["C", 0.3309, 0.9977, 0.0137], ["C", 0.1671, 0.1654, 0.015], ["C", 0.326, 0.4967, 0.0143], ["C", 0.4973, 0.8329, 0.0106], ["C", 0.4974, 0.3378, 0.0128], ["C", 0.6625, 0.672, 0.0141], ["C", 0.8344, 0.0047, 0.0122], ["C", 0.6593, 0.1627, 0.0141], ["C", 0.8302, 0.5024, 0.0156], ["C", 0.9966, 0.8327, 0.0126], ["C", 0.9985, 0.3313, 0.0147], ["Si", 0.1664, 0.6663, 0.057], ["Si", 0.3335, 0.9996, 0.0558], ["Si", 0.1666, 0.1665, 0.0563], ["Si", 0.3317, 0.4989, 0.0561], ["Si", 0.5, 0.8336, 0.0549], ["Si", 0.4994, 0.3347, 0.0556], ["Si", 0.6656, 0.668, 0.0558], ["Si", 0.8333, 0.0008, 0.0552], ["Si", 0.6646, 0.1648, 0.0558], ["Si", 0.8327, 0.5009, 0.0568], ["Si", 0.9994, 0.8334, 0.0555], ["Si", 0.9999, 0.3323, 0.0563], ["C", 0.1667, 0.5, 0.0699], ["C", 0.3333, 0.8333, 0.0699], ["C", 0.1667, 1.0, 0.0699], ["C", 0.3333, 0.3333, 0.0699], ["C", 0.5, 0.6667, 0.0699], ["C", 0.5, 0.1667, 0.0699], ["C", 0.6667, 0.5, 0.0699], ["C", 0.8333, 0.8333, 0.0699], ["C", 0.6667, 1.0, 0.0699], ["C", 0.8333, 0.3333, 0.0699], ["C", 0.0, 0.6667, 0.0699], ["C", 0.0, 0.1667, 0.0699], ["Si", 0.1667, 0.5, 0.1121], ["Si", 0.3333, 0.8333, 0.1121], ["Si", 0.1667, 1.0, 0.1121], ["Si", 0.3333, 0.3333, 0.1121], ["Si", 0.5, 0.6667, 0.1121], ["Si", 0.5, 0.1667, 0.1121], ["Si", 0.6667, 0.5, 0.1121], ["Si", 0.8333, 0.8333, 0.1121], ["Si", 0.6667, 1.0, 0.1121], ["Si", 0.8333, 0.3333, 0.1121], ["Si", 0.0, 0.6667, 0.1121], ["Si", 0.0, 0.1667, 0.1121], ["C", 0.1667, 0.6667, 0.1261], ["C", 0.3333, 0.0, 0.1261], ["C", 0.1667, 0.1667, 0.1261], ["C", 0.3333, 0.5, 0.1261], ["C", 0.5, 0.8333, 0.1261], ["C", 0.5, 0.3333, 0.1261], ["C", 0.6667, 0.6667, 0.1261], ["C", 0.8333, 0.0, 0.1261], ["C", 0.6667, 0.1667, 0.1261], ["C", 0.8333, 0.5, 0.1261], ["C", 0.0, 0.8333, 0.1261], ["C", 0.0, 0.3333, 0.1261], ["Si", 0.1667, 0.6667, 0.1681], ["Si", 0.3333, 0.0, 0.1681], ["Si", 0.1667, 0.1667, 0.1681], ["Si", 0.3333, 0.5, 0.1681], ["Si", 0.5, 0.8333, 0.1681], ["Si", 0.5, 0.3333, 0.1681], ["Si", 0.6667, 0.6667, 0.1681], ["Si", 0.8333, 0.0, 0.1681], ["Si", 0.6667, 0.1667, 0.1681], ["Si", 0.8333, 0.5, 0.1681], ["Si", 0.0, 0.8333, 0.1681], ["Si", 0.0, 0.3333, 0.1681], ["C", 1.0, 0.5, 0.182], ["C", 0.1667, 0.8333, 0.182], ["C", 0.0, 0.0, 0.182], ["C", 0.1667, 0.3333, 0.182], ["C", 0.3333, 0.6667, 0.182], ["C", 0.3333, 0.1667, 0.182], ["C", 0.5, 0.5, 0.182], ["C", 0.6667, 0.8333, 0.182], ["C", 0.5, 1.0, 0.182], ["C", 0.6667, 0.3333, 0.182], ["C", 0.8333, 0.6667, 0.182], ["C", 0.8333, 0.1667, 0.182], ["Si", 1.0, 0.5, 0.2242], ["Si", 0.1667, 0.8333, 0.2242], ["Si", 0.0, 0.0, 0.2242], ["Si", 0.1667, 0.3333, 0.2242], ["Si", 0.3333, 0.6667, 0.2242], ["Si", 0.3333, 0.1667, 0.2242], ["Si", 0.5, 0.5, 0.2242], ["Si", 0.6667, 0.8333, 0.2242], ["Si", 0.5, 1.0, 0.2242], ["Si", 0.6667, 0.3333, 0.2242], ["Si", 0.8333, 0.6667, 0.2242], ["Si", 0.8333, 0.1667, 0.2242], ["C", 0.1667, 0.6667, 0.2382], ["C", 0.3333, 0.0, 0.2382], ["C", 0.1667, 0.1667, 0.2382], ["C", 0.3333, 0.5, 0.2382], ["C", 0.5, 0.8333, 0.2382], ["C", 0.5, 0.3333, 0.2382], ["C", 0.6667, 0.6667, 0.2382], ["C", 0.8333, 0.0, 0.2382], ["C", 0.6667, 0.1667, 0.2382], ["C", 0.8333, 0.5, 0.2382], ["C", 0.0, 0.8333, 0.2382], ["C", 0.0, 0.3333, 0.2382], ["H", 0.1667, 0.6667, 0.262], ["H", 0.3333, 0.0, 0.262], ["H", 0.1667, 0.1667, 0.262], ["H", 0.3333, 0.5, 0.262], ["H", 0.5, 0.8333, 0.262], ["H", 0.5, 0.3333, 0.262], ["H", 0.6667, 0.6667, 0.262], ["H", 0.8333, 0.0, 0.262], ["H", 0.6667, 0.1667, 0.262], ["H", 0.8333, 0.5, 0.262], ["H", 0.0, 0.8333, 0.262], ["H", 0.0, 0.3333, 0.262], ["O", 0.6192, 0.1598, 0.6887], ["O", 0.6907, 0.3447, 0.749], ["O", 0.4355, 0.4659, 0.7459], ["Si", 0.3355, 0.479, 0.6595], ["N", 0.2128, 0.1549, 0.9124], ["N", 0.8152, 0.4439, 0.9182], ["Si", 0.6393, 0.5595, 0.6686], ["Si", 0.6542, 0.4456, 0.9106], ["N", 0.8659, 0.4169, 0.6958], ["Si", 0.5195, 0.1685, 0.6567], ["Si", 0.7979, 0.7547, 0.7194], ["N", 0.6994, 0.858, 0.9564], ["Si", 0.4819, 0.9854, 0.922], ["Si", 0.185, 0.3935, 0.8135], ["N", 0.1817, 0.3191, 0.9609], ["O", 0.8162, 0.0032, 0.7895], ["O", 0.0992, 0.9474, 0.8675], ["Si", 0.6599, 0.6757, 0.947], ["Si", 0.2859, 0.4134, 0.7655], ["Si", 0.9282, 0.8176, 0.8679], ["N", 0.3689, 0.1676, 0.6494], ["O", 0.3934, 0.4, 0.8783], ["O", 0.1588, 0.7648, 0.7737], ["Si", 0.3676, 0.1813, 0.9302], ["O", 0.1772, 0.002, 0.7494], ["Si", 0.1114, 0.5926, 0.7807], ["O", 0.28, 0.6274, 0.9635], ["N", 0.4654, 0.2061, 0.7868], ["O", 0.6166, 0.9205, 0.7011], ["O", 0.1671, 0.7991, 0.9652], ["O", 0.1273, 0.6744, 0.6942], ["Si", 0.2557, 0.0794, 0.88], ["O", 0.1451, 0.3234, 0.7433], ["Si", 0.0677, 0.2738, 0.7114], ["O", 0.1958, 0.0069, 0.8058], ["O", 0.6712, 0.8506, 0.6465], ["O", 0.5124, 0.3378, 0.9295], ["O", 0.6367, 0.6839, 0.6929], ["O", 0.8415, 0.1097, 0.8425], ["O", 0.1975, 0.3413, 0.6442], ["O", 0.8184, 0.8854, 0.8711], ["O", 0.5173, 0.0225, 0.6436], ["O", 0.3522, 0.4408, 0.6935], ["O", 0.6895, 0.3388, 0.967], ["O", 0.4507, 0.656, 0.8717], ["Si", 0.3083, 0.4864, 0.945], ["Si", 0.5269, 0.0008, 0.7087], ["Si", 0.3162, 0.4952, 0.8789], ["N", 0.1209, 0.1554, 0.7013], ["O", 0.407, 0.8247, 0.9083], ["N", 0.8254, 0.1918, 0.9613], ["Si", 0.7298, 0.9628, 0.859], ["O", 0.0144, 0.5104, 0.6457], ["Si", 0.2072, 0.8385, 0.6812], ["O", 0.333, 0.1477, 0.965], ["N", 0.3999, 0.217, 0.7234], ["O", 0.5943, 0.439, 0.6949], ["O", 0.0104, 0.0152, 0.6457], ["O", 0.7884, 0.6583, 0.9646], ["O", 0.8863, 0.1864, 0.7072], ["O", 0.5268, 0.0604, 0.7412], ["Si", 0.723, 0.5983, 0.8189], ["Si", 0.1315, 0.5796, 0.848], ["O", 0.9891, 0.5268, 0.8685], ["O", 0.9313, 0.0975, 0.9208], ["Si", 0.6986, 0.8568, 0.6814], ["O", 0.0314, 0.0276, 0.9635], ["N", 0.3566, 0.1856, 0.8481], ["O", 0.4816, 0.9924, 0.9596], ["O", 0.3278, 0.6245, 0.6476], ["Si", 0.4884, 0.3613, 0.857], ["O", 0.832, 0.1952, 0.6502], ["Si", 0.5044, 0.1987, 0.7527], ["O", 0.5646, 0.4847, 0.8318], ["Si", 0.0312, 0.0013, 0.6806], ["N", 0.1465, 0.9459, 0.6927], ["N", 0.9921, 0.4965, 0.9652], ["O", 0.7398, 0.8107, 0.7467], ["Si", 0.0363, 0.5141, 0.681], ["N", 0.8504, 0.6401, 0.7241], ["O", 0.1915, 0.8249, 0.6456], ["Si", 0.3269, 0.1783, 0.8083], ["N", 0.4856, 0.5548, 0.9619], ["O", 0.9517, 0.8432, 0.7812], ["O", 0.7679, 0.4941, 0.8011], ["O", 0.3707, 0.9107, 0.6945], ["N", 0.1965, 0.4593, 0.8486], ["Si", 0.7938, 0.383, 0.7817], ["N", 0.2343, 0.5258, 0.7836], ["Si", 0.7767, 0.0405, 0.9389], ["Si", 0.8333, 0.361, 0.9497], ["O", 0.1099, 0.6553, 0.9166], ["O", 0.7664, 0.2322, 0.7963], ["O", 0.6586, 0.0469, 0.9165], ["O", 0.6929, 0.7135, 0.8008], ["O", 0.6615, 0.3189, 0.6445], ["O", 0.1118, 0.42, 0.6909], ["O", 0.6276, 0.3878, 0.8767], ["Si", 0.8032, 0.8487, 0.7803], ["N", 0.2487, 0.4862, 0.9121], ["O", 0.922, 0.7133, 0.8947], ["O", 0.0193, 0.2762, 0.8048], ["O", 0.7883, 0.6328, 0.6486], ["N", 0.4992, 0.5122, 0.6453], ["N", 0.3876, 0.0652, 0.9068], ["Si", 0.0907, 0.1568, 0.9375], ["N", 0.863, 0.8961, 0.6941], ["O", 0.0631, 0.5749, 0.8155], ["N", 0.5671, 0.9287, 0.857], ["O", 0.8609, 0.7046, 0.8402], ["N", 0.2812, 0.3174, 0.7981], ["N", 0.9491, 0.4829, 0.7605], ["Si", 0.8562, 0.1525, 0.8075], ["Si", 0.123, 0.8976, 0.7782], ["Si", 0.2213, 0.0864, 0.7183], ["O", 0.2636, 0.739, 0.8574], ["Si", 0.1366, 0.6459, 0.9508], ["O", 0.6619, 0.6047, 0.915], ["Si", 0.4238, 0.7915, 0.8728], ["Si", 0.8484, 0.4883, 0.7296], ["Si", 0.8071, 0.2432, 0.6837], ["Si", 0.9574, 0.5828, 0.899], ["Si", 0.4453, 0.392, 0.7145]]}, "definitions": "The barrier for holes is the channel's valence edge less the insulator's, and that for electrons is the insulator's conduction edge less the channel's. By our own rule, the glass's valence edge passes over one filled level for every 20 anions, which in oxides usually puts it 0.2 to 0.7 eV under the highest, and with nitrogen can put it further. Its conduction edge passes over up to as many empty levels that are spread over fewer than ten atoms.", "run_times": ["r²SCAN and HSE06 on the channel's crystal (8 atoms): 8 s on 16 vCPUs (Intel Xeon).", "melt, quench and vibrations of the glass with PET-MAD, 6 runs (118 atoms): 2,823 to 2,901 s each on 4 vCPUs (AMD EPYC).", "r²SCAN relaxation of the glass in the DFT code, 6 runs (118 atoms): 81 to 374 s each on 16 vCPUs (AMD EPYC, Intel Xeon).", "levels of the glass in the DFT code, once with HSE06 and twice with dielectric-dependent PBE0, 6 runs (118 atoms): 159 to 203 s each on 16 vCPUs (AMD EPYC).", "melt and quench of the insulator on the channel with PET-MAD, 10 runs (291 atoms): 828 to 2,012 s each on 16 vCPUs (AMD EPYC, Intel Xeon).", "r²SCAN relaxation of the stack in the DFT code, 10 runs (387 atoms): 128 to 334 s each on 16 vCPUs (AMD EPYC, Intel Xeon)."]}